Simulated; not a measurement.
{"film": "amorphous Ga–Zn oxide (Ga:Zn = 1:5)", "defect": "an added O₂ molecule", "series": "O₂ molecules in amorphous Ga–Zn oxide (Ga:Zn = 1:5), from site to site", "method": "Plane-wave PAW DFT in our DFT code, at the one k-point (¼, ¼, ¼) and at the film's own fixed lattice. r²SCAN found the structures, with the middle of a smooth cutoff at 330 eV in the searches and then at 540 eV. HSE06, DD-PBE0 and HISS are single points at those structures, at 510 eV. DD-PBE0 has 1/ε∞ = 0.288 of exact exchange, by the film's calculated ε∞, and HISS is a double range-separated hybrid. An even number of electrons was relaxed without spin, and then tested for a lower magnetic state in r²SCAN, but not in the hybrids. \"HSE06, relaxed\" is no single point, but has each structure converged again in HSE06. At each charge DFT relaxed starting structures about the site. Where a first round of those gave a form of the wanted sort, with an even number of electrons, a learned potential proposed more. The lowest form of that sort was taken, which needn't be the lowest in the cell. Where hops were searched, it then settled, step by step, into any lower minimum that it reaches with its charge kept, either over less than 0.2 eV or, if that minimum is no hop away, by a way no higher than its lowest hop. The film wasn't annealed about it. The two added O stay bonded: as a molecule at 0, a superoxide at −1 and a peroxide at −2. Unlike other even forms, the molecule was relaxed with spin, as a triplet, and has to keep at least 1.4 of its spin of 2 on its own atoms. Two separate added O may lie lower, and so may the charge −4, as two oxide ions. The first starts lay within about 3.5 Å of the chosen O, and were followed wherever they relaxed to. No dispersion correction was added, which would lower a molecule's energy in the film. Its turning and rattling are treated as harmonic vibrations, which is crude in a wide void. A formation energy has the Fermi level at the same method's conduction edge, counts O from ½O₂ at rest, and has Kumagai and Oba's correction for a charge's images. A level (q/q′) is the Fermi level at which those charges' lowest forms tie. Unless they say otherwise, levels are counted from the same method's conduction edge in the perfect cell, with its atoms at rest, so a positive one is in the band. The valence edge is that cell's highest filled level, and a level under it means that the holes would rather be in the band. Two charges' forms may lie at different places, and what is calculated from both then includes the energy of that move. The edges are from a 2×2×2 mesh through Γ. Electrons that spread over more than a quarter of the atoms are the band's, and give no value. Atoms' charges and spins, lengths and harmonic wavenumbers are r²SCAN's, the last with all but the defect's own atoms held. A free energy adds the ideal gases, those atoms' modes and an O₂'s spin states, less the chosen O's three modes for each O of the film that those atoms include or replace, and no other change in the film's vibrations or edges. To see whether the glass itself had relaxed, each of r²SCAN's forms was undone and relaxed, which can miss a gain. A form one hop away wasn't, and may include one. It's the end of a hop that was recorded, and others may end lower. In, Ga and Zn count as bonded to O, F or N within 2.65, 2.35 and 2.5 Å, and to Cl within 0.35 more. Two anions are bonded within 2.1 Å, or 2.3 with Cl. A metal's count of O leaves out an added O₂. Its bond to O is broken or made if it passes that length by 0.15 Å on both sides. Coordinates are in Å from the middle of the defect's anions, or from the O that has most of a lone hole, as are a form's distances to the chosen site and to other forms. The film's change leaves out any atom that is added or taken out, with its bonds.", "film's_making": "The film is modelled by 7 cubic, periodic and stoichiometric cells of 150 atoms, with no surface and no hydrogen of their own. A learned potential cooled each from a melt, at 30 K/ps from 1,900 to 700 K, at no pressure. Most compositions were cooled more slowly, but those like this one then tend to crystallise. 1 more of this film's cells was dropped for beginning to crystallise. r²SCAN relaxed the cells to zero pressure, though a cube keeps a shear stress of about 1 GPa, and aged them: it put a vacancy (neutral, and +2) or a proton at each O, or a hydride beside each metal atom, relaxed, undid that and relaxed again, and kept any form that was over 0.04 eV lower with no O–O or metal–metal bond. A wider search can still find lower ones. A sputtered or ALD film isn't made so, and its structure may differ.", "known_errors": "At 30 sites of ten such defects in three compositions, r²SCAN's search was repeated with up to twice the starts and other random shakes. Of their 55 forms, 51 kept their energy within 0.05 eV. The other four differed by 0.3 to 0.5 eV (20 to 35% of r²SCAN's mean gap), two each way, so a search can miss a lower form. In cells four times as large, relaxed again in r²SCAN at the lower cutoff and with no new search, 55 formation energies moved by 0.13 eV, and 39 levels by 0.12 (root mean squares; both about 9% of that gap). Those of charged added O, of two holes and of two trapped electrons moved by up to 0.5. At the same structures, 16 r²SCAN levels differed in VASP by 0.04 eV, and 47 formation energies by 0.08 (root mean squares; 3 and 6% of that gap). From each method's conduction edge, 27 two-electron levels of added O, and of N, F or Cl in an O's place, lay on average 0.60 eV higher in r²SCAN than in the RPA with G₀W₀'s edge, and 0.42 higher in HSE06 (20 and 14% of G₀W₀'s gap). DD-PBE0's and HISS's differed from the RPA's by 2 and 4% of it (root mean squares).", "lab_check": "No energy or level of this defect in an amorphous film was compared with a measurement, so those and their trends with composition are unchecked. We found no sound measured energy of a peroxide of In, Ga or Zn. In crystals, the enthalpies of making Li₂O₂, SrO₂ and BaO₂ from their metals' oxides and O₂ were compared with measured ones, at 298 K and with r²SCAN's harmonic modes. HSE06's were too high by 0.29 eV for each added O (a root mean square; 49% of their size), which misses our bar of 0.2 eV, DD-PBE0's by 49%, HISS's by 41% and r²SCAN's by 27%. HSE06's changes between metals were off by 17% of the measured changes, within our bar of 50%. HSE06's gap of amorphous InGaZnO₄ is 21% under measured ones, and DD-PBE0's and HISS's are 8 to 9% over.", "cell": {"atoms": "Ga12 Zn60 O78", "side_Å": 12.43, "film's_density_g/cm³": 5.27}, "site": "cell 2, site 92, an O that was chosen beside its cell's widest void", "cell's_gap_eV": {"r²SCAN": 1.29, "HSE06": 2.49, "DD-PBE0": 3.56, "HISS": 3.38, "HSE06, relaxed": 2.52}, "calculated_static_permittivity_in_the_correction": 11.1, "charges": [{"charge": "0", "starting_structures": "27, of which 2 shared their charge with a band, or had another spin on the molecule", "it_is": "a triplet O₂ molecule", "bonds": ["O–O at 1.219 Å"], "its_anions": [{"atom": "O", "its_metals_(and_how_many_O_each_has)": "Zn at 2.40 Å (4 O)", "Bader_charge_e": -0.11, "spin": 0.85}, {"atom": "O", "its_metals_(and_how_many_O_each_has)": "none", "Bader_charge_e": -0.07, "spin": 0.9}], "from_the_chosen_site_Å": 2.77, "film's_change": {"furthest_move": "O by 0.18 Å"}, "atoms_within_3.5_Å_xyz": "O -0.05 0.35 0.50; O 0.05 -0.35 -0.50; Zn 1.28 -0.28 2.40; Zn -2.50 0.81 -0.87; Zn -1.83 -0.79 1.93; O -1.16 2.11 -1.44; O 1.79 -1.84 1.28; O 1.81 2.17 -0.80; O -1.04 -2.50 1.22; O -2.84 0.52 0.95; O 2.00 -0.72 -2.26; Zn -1.47 -2.69 -0.77; O -2.60 -1.19 -1.34; Zn 2.77 -1.46 -0.46; Zn 1.88 1.11 -2.34; Ga 0.25 3.12 -0.87; O 1.75 1.62 2.22; O -0.46 -0.42 3.31; Zn 0.45 -1.58 -2.98; Zn 2.96 1.62 0.66", "its_own_atoms'_wavenumbers_cm⁻¹": [1467, 196, 178, 154, 129, 110], "formation_energy_eV": {"r²SCAN": 0.38, "HSE06": 0.92, "DD-PBE0": 0.9, "HISS": 0.86, "HSE06, relaxed": 0.89}, "to_add_for_a_free_energy_eV": {"against": "0.2 bar of O₂", "100 °C": 0.63, "250 °C": 0.86}}, {"charge": "−1", "starting_structures": "14, of which 3 shared their charge with a band, or had another spin on the molecule", "it_is": "a superoxide ion", "bonds": ["O–O at 1.333 Å"], "its_anions": [{"atom": "O", "its_metals_(and_how_many_O_each_has)": "Ga at 2.19 Å (4 O), Zn at 2.49 Å (4 O)", "Bader_charge_e": -0.36, "spin": 0.48}, {"atom": "O", "its_metals_(and_how_many_O_each_has)": "Zn at 2.02 Å (3 O), Zn at 2.11 Å (3 O)", "Bader_charge_e": -0.5, "spin": 0.35}], "from_the_chosen_site_Å": 4.86, "film's_change": {"furthest_move": "O by 1.13 Å", "move_over_0.5_Å": "2 O and 1 Zn", "bonds_broken": "1 Zn–O", "bonds_made": "1 Zn–O"}, "atoms_within_3.5_Å_xyz": "O -0.62 -0.19 0.14; O 0.62 0.19 -0.14; Zn 0.90 2.17 -0.42; Zn 1.66 -1.45 -0.99; Ga -2.23 1.30 0.14; O 0.02 -2.23 -1.37; O -1.04 2.30 -0.96; Zn -0.97 -0.53 2.58; Zn 2.31 -0.20 1.67; O 0.81 0.09 2.75; O -2.49 0.28 1.65; Zn -0.56 -2.93 0.59; O 2.73 -1.77 0.60; Zn -0.45 -1.18 -3.08; O 0.44 3.10 1.19; Zn 0.65 2.02 2.76", "its_own_atoms'_wavenumbers_cm⁻¹": [1096, 490, 310, 288, 213, 150], "formation_energy_eV": {"r²SCAN": -0.4, "HSE06": -0.22, "DD-PBE0": -0.71, "HISS": -0.74, "HSE06, relaxed": -0.26}, "of_which_the_images'_correction_in_r²SCAN_eV": 0.13, "to_add_for_a_free_energy_eV": {"against": "0.2 bar of O₂", "100 °C": 0.72}}, {"charge": "−2", "starting_structures": "58", "it_is": "a peroxide ion", "bonds": ["O–O at 1.482 Å"], "its_anions": [{"atom": "O", "its_metals_(and_how_many_O_each_has)": "Zn at 2.09 Å (3 O), Zn at 2.10 Å (4 O)", "Bader_charge_e": -0.67}, {"atom": "O", "its_metals_(and_how_many_O_each_has)": "Zn at 1.97 Å (3 O), Zn at 2.01 Å (3 O), Zn at 2.08 Å (3 O)", "Bader_charge_e": -0.76}], "from_the_chosen_site_Å": 5.26, "film's_change": {"furthest_move": "O by 1.27 Å", "move_over_0.5_Å": "5 O and 4 Zn", "bonds_broken": "5 Zn–O", "bonds_made": "4 Zn–O"}, "its_own_atoms'_wavenumbers_cm⁻¹": [862, 528, 395, 347, 281, 248], "highest_filled_Kohn–Sham_level,_where_it's_over_the_valence_edge_and_lies_at_the_defect,_from_the_conduction_edge_eV": {"r²SCAN": -0.64, "HSE06": -1.88, "HSE06, relaxed": -1.78}, "formation_energy_eV": {"r²SCAN": -0.86, "HSE06": -0.98, "DD-PBE0": -1.91, "HISS": -1.92, "HSE06, relaxed": -1.01}, "of_which_the_images'_correction_in_r²SCAN_eV": 0.52, "to_add_for_a_free_energy_eV": {"against": "0.2 bar of O₂"}}], "between_the_charges'_forms_in_r²SCAN_Å": {"0 and −1": 7.2, "0 and −2": 7.6, "−1 and −2": 0.5}, "levels_from_the_conduction_edge_eV": {"(0/−2)": {"r²SCAN": -0.62, "HSE06": -0.95, "DD-PBE0": -1.41, "HISS": -1.39, "HSE06, relaxed": -0.95}, "(0/−1)": {"r²SCAN": -0.78, "HSE06": -1.14, "DD-PBE0": -1.61, "HISS": -1.6, "HSE06, relaxed": -1.15}, "(−1/−2)": {"r²SCAN": -0.47, "HSE06": -0.76, "DD-PBE0": -1.21, "HISS": -1.18, "HSE06, relaxed": -0.75}}, "correlation_energy_U,_the_second_electron's_level_less_the_first's_eV": {"r²SCAN": 0.31, "HSE06": 0.38, "DD-PBE0": 0.4, "HISS": 0.42, "HSE06, relaxed": 0.4}, "stablest_of_these_charges_at_the_conduction_edge,_before_any_hop": {"r²SCAN": "−2", "HSE06": "−2", "DD-PBE0": "−2", "HISS": "−2", "HSE06, relaxed": "−2"}, "those_methods_agree_on_it": true, "note_on_the_runs": "A run of rough relaxations has up to four, with the time of all and the steps of the longest.", "run_times": ["rough r²SCAN relaxations of a search, in our DFT code, 7 runs (152 atoms): 420 to 1,621 s each on 8 vCPUs (AMD EPYC, Intel Xeon).", "rough r²SCAN relaxations of a search, in our DFT code, 36 runs (150 to 152 atoms): 48 to 1,180 s each on 4 vCPUs (AMD EPYC, Intel Xeon).", "relaxations with a learned potential, and not DFT, 2 runs (152 atoms): 6 s each on one shared H100.", "r²SCAN relaxation and single point, in our DFT code (152 atoms): 1,015 s on 16 vCPUs (Intel Xeon).", "single points in HSE06, DD-PBE0, HISS, with the search for lower states, in our DFT code, 4 runs (150 to 152 atoms): 36 to 126 s each on one H100.", "HSE06 relaxation and single point, in our DFT code, 4 runs (150 to 152 atoms): 19 to 48 s each on one H100.", "r²SCAN force constants by finite differences, in our DFT code, 4 runs (150 to 152 atoms): 198 to 844 s each on 8 vCPUs (AMD EPYC, Intel Xeon).", "r²SCAN relaxation and single point, in our DFT code, 4 runs (150 to 152 atoms): 200 to 328 s each on 8 vCPUs (AMD EPYC, Intel Xeon).", "the molecule O₂ in each method, in our DFT code (2 atoms): 270 s on 8 vCPUs (AMD EPYC).", "single points in r²SCAN, HSE06, DD-PBE0, HISS, with the search for lower states, in our DFT code (150 atoms): 101 s on one H100.", "single points in HSE06, with the search for lower states, in our DFT code (150 atoms): 35 s on one H100."]}